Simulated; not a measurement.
{"step": "cyclo[CCHCHCHCH]* → CHCHCHCHC*", "face": "hexagonal MoSi₂(10-11)", "about": "Part of a network of reactions for the thermal atomic layer deposition of MoSi2 on itself. The slab was cut from the crystal at rev-vdW-DF2's lattice (a = 4.612, c = 6.600 Å), and is 6.8 Å thick, with its lowest 45% of atoms held and Si outermost. In rev-vdW-DF2 it had the lowest surface energy, by only 0.7%, of 24 endings of 6 low-index faces that aren't polar, each in its smallest cell, at chemical potentials midway between those of the film's equilibria with its two neighbouring solids. In rev-vdW-DF2's tests of this slab with Cl, CO and an adatom, a finer k-mesh than the energies' moved an energy of adsorption by up to 0.02 eV (1.5%), a wider cell (where the site was the same) by 0.02 eV (1.3%), and more held layers by 0.03 eV (2.0%), where the percentages are of those energies' mean size. The solid MoSi2 of a cycle's reactions is the usual form, against which this one's static energy is +0.028 eV an atom in rev-vdW-DF2. The film is taken to be this form of the crystal, though it may grow in another, or be amorphous.", "method": "Plane-wave PAW DFT in our DFT code. rev-vdW-DF2 made the structures and vibrations, from starts that learned potentials proposed, and r²SCAN+rVV10, optB88-vdW and RPBE are single points on those structures. optB88-vdW is close kin to rev-vdW-DF2, so their agreement shows little, and RPBE has no dispersion, so it binds large fragments too weakly. A star marks what is adsorbed. Each fragment is alone in its cell on a clean face, where a film that grows is crowded and rough. Energies are electronic, with no zero-point energy unless they say so. The slab is Mo18Si42, with its lowest 27 atoms held, in a cell of 1.07 nm² by 22.5 Å, with a dipole correction. Its k-mesh is 2×2 shifted for structures and 3×3 for energies, which are extrapolated from a Gaussian smearing of 0.2 eV. Each energy had a search for lower electronic states. rev-vdW-DF2's also tested for a magnet, and the other methods have spin only where it found one. Wavenumbers are with the slab held still, so by the reduced mass the stretch of a bond to one of its atoms is too low, by up to about half where that atom is much the lighter. Reactants and products are each at their lowest found, and apart, from runs that aren't among those timed here. Atoms count as bonded within 1.22 times the sum of their covalent radii plus 0.1 Å, and hollows of different stacking aren't told apart.", "search": "The learned potential PET-MAD began 18 scans and 40 guesses with the bonds half made, and refined the lowest, which it also tried at 24 other places. Another learned potential climbed from 32 copies of the lowest tops. DFT tried 2 of the lowest paths, and a lower one may exist. Moves between sites and conformers are taken to be faster than the step. One calculator jumped between all these structures, which is the likely cause of any warning on its trajectory's energy.", "known_errors": ["Against 15 barriers of small molecules on Ru, Rh, Ir and NiAl, derived from measurements (three are those of functionals that match molecular beams, one of them RPBE), the mean absolute error was 0.41 eV (46% of the mean size) in rev-vdW-DF2, 0.50 (55%) in r²SCAN+rVV10, 0.35 (39%) in optB88-vdW and 0.16 (18%) in RPBE. On average rev-vdW-DF2 put the 7 from the gas 0.56 eV (77%) too low, the 5 splittings on the surface 0.29 eV (31%) too low and the 3 recombinations 0.28 eV (22%) too high. In rev-vdW-DF2, 29 differences between them of over 0.2 eV (0.87 on average) were 58% off, and 86% had the right sign. So rev-vdW-DF2 missed our pass mark (0.2 eV and 25%, with differences under 50% off and 85% right in sign). RPBE met it. Trends between faces are barely tested. No measured case had a halogen, a precursor or a large ligand, or was on Mo or a silicide.", "A random 162 steps were searched again on PET-MAD alone, about three times as hard and from another seed. In rev-vdW-DF2 its top was over 0.1 eV lower (about 14% of a typical barrier) in 24, and that much higher in 11. Only 10 of the lower ones were converged saddles that lead to the products, and those were at most 0.5 eV lower.", "As a test of the program alone, VASP made r²SCAN+rVV10 single points on the same structures for 1099 steps of smaller fragments without spin. Its barriers differed from our DFT code's by a mean 0.004 eV (0.6% of their mean size), and by at most 0.03."], "outcome": "The top is a saddle that was converged on DFT's forces, with a negative curvature along its mode. DFT relaxations from its two sides gave the structures before and after it. Those could stop at 0.05 eV/Å, so either may be a shelf and no true minimum.", "top_above_the_reactants_eV": {"rev-vdW-DF2": 1.19, "r²SCAN+rVV10": 1.31, "optB88-vdW": 1.22, "RPBE": 1.33, "range": "0.14 eV, 11% of their mean size (0.12 eV without RPBE)"}, "reaction_energy_eV": {"rev-vdW-DF2": -0.22, "r²SCAN+rVV10": -0.27, "optB88-vdW": -0.26, "RPBE": -0.23, "range": "0.05 eV, 20% of their mean size (0.05 eV without RPBE)", "signs": "agree"}, "rates": {"about": "By transition-state theory, at kT/h over the highest in free energy of the top and the two sides, with no tunnelling, diffusion or count of equivalent paths. Where two fragments meet, a constant is per site, and is to be multiplied by both coverages. The adsorbate's atoms vibrate harmonically on a rigid slab, with imaginary modes and those under 50 cm⁻¹ raised to that, which understates the entropy of what is loosely bound.", "°C": [200, 300, 400], "forward": {"rev-vdW-DF2_zero_point_change_to_the_top_eV": -0.1, "rev-vdW-DF2_prefactor_over_the_top_at_300_°C_per_s": "3.8e+12", "log10_rate_constant_per_s": {"rev-vdW-DF2": [0.9, 3.0, 4.4], "r²SCAN+rVV10": [-0.4, 1.9, 3.5], "optB88-vdW": [0.5, 2.7, 4.2], "RPBE": [-0.7, 1.7, 3.4], "range": [1.6, 1.3, 1.0], "range_without_RPBE": [1.3, 1.1, 0.9]}}, "backward": {"rev-vdW-DF2_zero_point_change_to_the_top_eV": -0.07, "rev-vdW-DF2_prefactor_over_the_top_at_300_°C_per_s": "7.5e+12", "log10_rate_constant_per_s": {"rev-vdW-DF2": [-1.5, 1.1, 2.9], "r²SCAN+rVV10": [-3.3, -0.4, 1.6], "optB88-vdW": [-2.3, 0.4, 2.3], "RPBE": [-3.1, -0.3, 1.7], "range": [1.8, 1.5, 1.3], "range_without_RPBE": [1.8, 1.5, 1.3]}}}, "in_rev-vdW-DF2": {"apart": {"cyclo[CCHCHCHCH]*": "C to 1 Mo and 1 Si; C to 1 Si", "CHCHCHCHC*": "C to 1 Mo and 2 Si; C to 1 Mo; C to 2 Si"}, "along_the_path": {"before": {"eV_against_the_top_on_the_structures_mesh": -0.44, "parting_C1–C2_Å": 1.47, "bonded": "C to 1 Mo and 1 Si; C to 1 Mo; C to 1 Si"}, "top": {"eV_against_the_top_on_the_structures_mesh": 0.0, "parting_C1–C2_Å": 2.04, "bonded": "C to 1 Mo and 1 Si (×2); C to 1 Si"}, "after": {"eV_against_the_top_on_the_structures_mesh": -0.25, "parting_C1–C2_Å": 2.54, "bonded": "C to 1 Mo and 1 Si (×2); C to 1 Si"}}, "at_the_top": {"bonds_to_the_slab_Å": {"C1–Si(s)": [1.94], "C1–Mo(s)": [2.11], "C2–Si(s)": [1.93], "C2–Mo(s)": [2.32], "C4–Si(s)": [2.05]}, "own_bonds_Å": {"C2–H3": 1.1, "C2–C4": 1.52, "C4–H5": 1.1, "C4–C6": 1.46, "C6–H7": 1.09, "C1–C8": 1.43, "C6–C8": 1.37, "C8–H9": 1.09}, "bader_charge_e": -1.94, "bader_charges_e": {"C1": -0.88, "C2": -0.78, "H3": 0.07, "C4": -0.43, "H5": 0.04, "C6": -0.03, "H7": 0.05, "C8": -0.02, "H9": 0.04}, "work_function_eV": {"clean": 5.07, "with_it": 4.42}, "d_band_centre_of_the_bonded_atoms_when_clean_eV": -0.1, "largest_move_of_a_slab_atom_Å": 0.3, "wavenumbers_cm-1": "327i 171 206 258 289 348 387 494 541 662 714 780 874 904 925 953 1026 1092 1112 1140 1237 1351 1444 2943 2981 3063 3097", "structure_Å": "C1 0.00 0.00 0.65; C2 1.20 1.63 0.92; H3 0.54 1.91 1.76; C4 2.39 0.80 1.37; H5 3.20 1.35 1.88; C6 1.90 -0.39 2.04; H7 2.53 -0.98 2.72; C8 0.63 -0.76 1.68; H9 0.14 -1.63 2.12; Mo(s) 0.49 0.93 -1.18; Si(s) -1.80 -0.41 0.07; Si(s) 1.57 3.31 0.05; Si(s) 3.03 0.22 -0.48"}}, "run_times": ["a search for a fragment's poses with the learned potential PET-MAD (69 atoms): 501 s on 16 vCPUs (AMD EPYC).", "a search for a step's saddles with the learned potential PET-MAD (69 atoms): 472 s on 16 vCPUs (Intel Xeon).", "rev-vdW-DF2 search for a saddle and its ends in our DFT code, with the learned potential PET-MAD choosing the steps (69 atoms): 351 s on 16 vCPUs (Intel Xeon).", "rev-vdW-DF2 relaxation of a slab in our DFT code (60 atoms): 35 s on 16 vCPUs (Intel Xeon).", "rev-vdW-DF2 single point on a slab in our DFT code, with a search for lower electronic states, 3 runs (60 to 69 atoms): 17 to 203 s each on 16 vCPUs (AMD EPYC).", "r²SCAN+rVV10 single point on a slab in our DFT code, with a search for lower electronic states, 2 runs (60 to 69 atoms): 61 to 133 s each on 16 vCPUs (AMD EPYC, Intel Xeon).", "optB88-vdW single point on a slab in our DFT code, with a search for lower electronic states, 2 runs (60 to 69 atoms): 20 to 101 s each on 16 vCPUs (AMD EPYC, Intel Xeon).", "RPBE single point on a slab in our DFT code, with a search for lower electronic states, 2 runs (60 to 69 atoms): 34 to 36 s each on 16 vCPUs (Intel Xeon).", "searches for saddles and their ends with a learned potential, and not DFT (69 atoms): 21 s on one shared H100.", "rev-vdW-DF2 force constants of an adsorbate by finite differences in our DFT code, 2 runs (69 atoms): 277 to 343 s each on 16 vCPUs (AMD EPYC, Intel Xeon)."]}